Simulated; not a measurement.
{"formula": "RbKIn2I4", "space_group": "P2/m", "property": "relaxed structure and formation energy", "method": {"name": "r²SCAN+rVV10", "program": "our DFT code"}, "notes": ["A learned potential took the relaxation's first steps, and DFT finished it. No distortion of lower symmetry was looked for, except any that an order of spins or orbitals brings, so the crystal may be unstable against one.", "The values with spin–orbit coupling rest on a further run, with no atom moved. All the others leave it out. In our tests on six compounds, our DFT code and VASP differed by 0.01 eV per atom on average in the coupling's effect on the formation energy.", "The hull is built from a list of measured and predicted phases of these elements, in the same method. Most of those were relaxed by a learned potential and then loosely by DFT, which in a few left the potential's cell as it was.", "A label such as In1 counts that element's sites, in the structure's order.", "The formation energy is relative to bcc Rb, bcc K, fcc In and solid I₂.", "Our list of phases has no other structure of this formula, so none was compared.", "The gap of a halide in r²SCAN+rVV10 is typically 25 to 35% too narrow, by our tests."], "values": {"formation_energy_eV_per_atom": -1.065, "energy_above_hull_meV_per_atom": 47, "cohesive_energy_eV_per_atom": 2.67, "band_gap_eV": 2.7, "gap_is_direct": true, "least_direct_gap_eV": 2.7, "density_g_per_cm3": 4.09, "volume_Å3_per_atom": 43.77, "magnetic_order": "none", "formation_energy_with_spin_orbit_eV_per_atom": -1.049, "band_gap_with_spin_orbit_eV": 2.61, "least_direct_gap_with_spin_orbit_eV": 2.61, "dimensions_of_bonding": 3, "is_polar": false, "nearest_neighbours_Å": {"In–I": 3.46, "K–I": 3.53, "Rb–I": 3.59}, "neighbours": {"Rb": "6 I at 3.59 Å [RbI₆ octahedron]", "K": "6 I at 3.53 Å [KI₆ octahedron]", "In1": "6 I at 3.52 Å [InI₆ octahedron]", "In2": "6 I at 3.46 Å [InI₆ octahedron]", "I1": "3 In (1 at 3.46 and 2 at 3.52 Å), 2 K at 3.53 Å and 1 Rb at 3.59 Å", "I2": "3 In (2 at 3.46 and 1 at 3.52 Å), 1 K at 3.53 Å and 2 Rb at 3.59 Å"}, "lowest_mixture_of_other_formulas": [{"formula": "InI", "space_group": "Cmcm", "share_of_atoms": 0.5, "formation_energy_eV_per_atom": -0.522, "structure_is_from": "the Materials Project"}, {"formula": "KI", "space_group": "Fm-3m", "share_of_atoms": 0.25, "formation_energy_eV_per_atom": -1.693, "structure_is_from": "the Materials Project"}, {"formula": "RbI", "space_group": "Fm-3m", "share_of_atoms": 0.25, "formation_energy_eV_per_atom": -1.71, "structure_is_from": "the Materials Project"}], "energy_above_that_mixture_meV_per_atom": 47}, "structure": {"cell": {"a": 8.653, "b": 4.973, "c": 8.625, "beta": 109.35}, "sites": [["Rb", "1a", 0, 0, 0], ["K", "1f", 0, 0.5, 0.5], ["In", "1e", 0.5, 0.5, 0], ["In", "1g", 0.5, 0, 0.5], ["I", "2m", 0.255, 0, 0.7464], ["I", "2n", 0.259, 0.5, 0.2584]], "relaxed_in": "r²SCAN+rVV10", "before_relaxation": {"source": "a calculated one from the Alexandria database", "space_group": "P2/m", "cell": {"a": 8.794, "b": 5.087, "c": 8.811, "beta": 109.51}, "sites": [["Rb", "1a", 0, 0, 0], ["K", "1f", 0, 0.5, 0.5], ["In", "1e", 0.5, 0.5, 0], ["In", "1g", 0.5, 0, 0.5], ["I", "2m", 0.2566, 0, 0.7462], ["I", "2n", 0.2606, 0.5, 0.2602]]}}, "notes_on_the_results": {"notes": ["Through its 6 I, each In shares edges with 6 In. That count leaves out Rb and K.", "No moments survive from a start with parallel spins.", "The band gap is direct, at the zone-boundary point k = (0.5, 0, 0). Here k is in the reciprocal axes of the conventional cell."], "on_the_method": {"known_error": "On compounds with a large volume per atom in our tests, it missed measured formation enthalpies by 0.06 eV per atom and volumes by 1.7% on average. Its competing phases and elements may have used any of our builds. Put on one zero, their energies agreed within 0.13 meV per atom in nine of ten, but about one magnetic run in fifty ended in another state."}}, "run_times": {"relaxation_and_ground_state": ["The learned potential PET-MAD, first guess at the structure, which DFT may not use (8 atoms): 19 s on 4 vCPUs (Intel Xeon).", "Our DFT code, r²SCAN+rVV10 single point, 2 runs (8 atoms): 9 s (16 k-points) and 24 s (32 k-points, spin-polarised) on 4 vCPUs (Intel Xeon).", "Our DFT code, r²SCAN+rVV10 relaxation, 2 runs (8 atoms): 10 s (32 k-points, 5 steps) and 13 s (120 k-points, 2 steps) on 16 vCPUs (Intel Xeon).", "Our DFT code, r²SCAN+rVV10 single point with band energies, 2 runs (8 atoms, 32 k-points): 9 s (bands at 56 k-points) and 13 s (bands at 70 k-points) on 16 vCPUs (Intel Xeon).", "Our DFT code, r²SCAN+rVV10+SOC single point with band energies (8 atoms, 16 k-points, bands at 14 k-points): 13 s on 16 vCPUs (Intel Xeon).", "Together these used 19 vCPU-minutes."]}}